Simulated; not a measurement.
{"formula": "La2NiGeO6", "space_group": "P2_1/c", "property": "electric field gradients and quadrupole couplings", "method": {"name": "r²SCAN+U (U = 2.4 eV on Ni)", "program": "our DFT code", "known_error": "In our tests on 74 crystals, none a known magnet or with a U, 83 quadrupole couplings lay typically 10% from the measured ones, but small ones can be far off, and in four salts with nearly degenerate d orbitals Fe's Mössbauer splittings were mostly 1.6 to 3 times too large."}, "notes": ["The gradients are for atoms at rest. Vzz is the tensor's principal value of largest size. A coupling is the size of eQVzz/h, for the isotope's tabulated quadrupole moment Q (Stone, IAEA, INDC(NDS)-0833, 2021). A site's number counts its element's sites in the structure's order.", "The gradient at Ni is less sure than the known error says. In our repeats of gradients over 0.3 × 10²¹ V/m² that passed our other checks, our DFT code's and VASP's sizes differed by over a quarter at 17 of 48 sites of Ni and 12 of 44 of Ir, against 4% of all others.", "The remaining notes are on the crystal's structure and ground state.", "In our tests on oxides of divalent Mn or Ni, the gap in r²SCAN with a U was mostly too narrow, by up to 1.8 eV.", "r²SCAN+U can choose the wrong magnetic order, or give one to a crystal that really has none."], "caution": "Some of these results are doubtful; see the notes after them.", "structure": {"cell": {"a": 5.525, "b": 5.492, "c": 9.522, "beta": 125.26}, "sites": [["La", "4e", 0.2553, 0.023, 0.75], ["Ni", "2a", 0, 0, 0], ["Ge", "2d", 0.5, 0, 0.5], ["O", "4e", 0.1907, 0.0092, 0.2611], ["O", "4e", 0.2741, 0.7149, 0.0375], ["O", "4e", 0.3256, 0.2335, 0.0381]], "relaxed_in": "r²SCAN+U (U = 2.4 eV on Ni)", "starting_structure": "a calculated one from the Alexandria database"}, "values": {"sites": {"La": {"Vzz_1e21_V_per_m2": -10.8, "asymmetry": 0.16, "Vzz_axis": "at 36° to its shortest bond (to O)", "isotope": "139La", "quadrupole_coupling_size_MHz": 54.0, "highest_NQR_line_MHz": 11.6}, "Ni": {"Vzz_1e21_V_per_m2": -0.124, "asymmetry": 1.0, "isotope": "61Ni", "quadrupole_coupling_size_MHz": 0.487, "highest_NQR_line_MHz": 0.281}, "Ge": {"Vzz_1e21_V_per_m2": -0.42, "asymmetry": 0.5, "isotope": "73Ge", "quadrupole_coupling_size_MHz": 1.97, "highest_NQR_line_MHz": 0.322}, "O1": {"Vzz_1e21_V_per_m2": 7.0, "asymmetry": 0.13, "isotope": "17O", "quadrupole_coupling_size_MHz": 4.33, "highest_NQR_line_MHz": 1.3}, "O2": {"Vzz_1e21_V_per_m2": 6.99, "asymmetry": 0.15, "isotope": "17O", "quadrupole_coupling_size_MHz": 4.33, "highest_NQR_line_MHz": 1.29}, "O3": {"Vzz_1e21_V_per_m2": 6.99, "asymmetry": 0.15, "isotope": "17O", "quadrupole_coupling_size_MHz": 4.33, "highest_NQR_line_MHz": 1.29}}}, "ground_state": {"method": "r²SCAN+U", "program": "our DFT code", "energy_above_hull_meV_per_atom": 0, "magnetic_order": "antiferromagnetic"}, "notes_on_the_results": {"notes": ["The gradients are those of the magnetic state, whose order, uneven filling of the orbitals or slight distortion can give a site a gradient or an asymmetry that the structure's symmetry forbids. Where it makes a site's atoms differ, the largest is given. Vzz runs from −0.12 to +0.12 at Ni and from −0.42 to −0.40 at Ge. An NQR line leaves out the hyperfine field of that order, which would split it.", "Where the asymmetry is near 1, Vzz's sign and axis say little."]}, "run_times": {"this_property": ["Our DFT code, r²SCAN+U single point with electric field gradients (40 atoms, 96 k-points, spin-polarised): 93 s on 16 vCPUs (AMD EPYC)."]}}